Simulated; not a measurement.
{"formula": "La2Rh2Zn15", "space_group": "R-3m", "property": "optical response and colour of a metal", "method": {"name": "r²SCAN", "program": "dft", "known_error": "In our tests on 21 metals, its reflectance near 633 nm missed the measured one by 4 percentage points in the median, but by 19 to 28 in copper, TiN and AuAl₂, and in an earlier test by 38 in VN."}, "notes": ["The spectrum is that of independent particles, without local fields or spin–orbit coupling. The free electrons' damping isn't calculated, but taken as 0.1 eV. The transitions between bands are smeared by 0.1 eV, and their lifetimes, which would smooth peaks and dips, are left out.", "A reflectance is a flat surface's at normal incidence, and the colour is that of its mirror reflection in daylight. They and ε are means over polarisations. The film is free-standing and has that mean ε, and the sunlight is AM1.5G. The sphere is far smaller than the wavelength, and a value for a range is a mean over photon energy.", "r²SCAN misplaces the f levels of La, so the transitions from or to them are unreliable.", "The lowest plasmon is taken as the first energy at which ε₁ rises through zero with an ε₂ under 2, or under 5 if that zero is sharp. The strongest peak of energy loss can lie far higher. Over 8 eV ε₁ often grazes zero, so the plasmon can be many eV wide, and another zero could have counted. Its energy hasn't been tested against measurement."], "values": {"unscreened_plasma_energy_of_free_electrons_eV": 3.44, "least_unscreened_plasma_energy_over_polarisations_eV": 3.0, "polarisation_of_plasmon_and_onset": "along c", "lowest_plasmon_eV": 13.03, "interband_onset_eV": null, "reflectance_percent": {"450 nm": 59, "550 nm": 63, "633 nm": 64, "650 nm": 65}, "permittivity_at_633_nm": {"ε1": -9.0, "ε2": 19}, "interband_ε2": {"0.5 eV": 116, "0.75 eV": 90, "1 eV": 55, "1.25 eV": 36, "1.5 eV": 27, "2 eV": 18, "3 eV": 10, "5 eV": 7.5}, "plasmonic_quality_−ε1/ε2_at_633_nm": 0.48, "colour_CIELAB": {"L*": 83, "a*": -1, "b*": 3, "C*": 3}, "sunlight_absorbed_by_an_opaque_piece_percent": 32, "daylight_through_a_10_nm_film_percent": 23, "width_of_hyperbolic_range_eV": 0.0, "absorption_of_a_small_sphere_in_water_um2_per_um3": {"400 to 700 nm": 18, "700 to 1350 nm": 3.7}, "mean_interband_ε2_from_800_to_2500_nm": 61}, "structure": {"cell": {"a": 9.051, "c": 12.984}, "sites": [["La", "6c", 0, 0, 0.3355], ["Rh", "6c", 0, 0, 0.1106], ["Zn", "9d", 0.5, 0, 0.5], ["Zn", "18f", 0.2773, 0, 0], ["Zn", "18h", 0.1659, 0.8341, 0.1795]], "relaxed_in": "r²SCAN", "starting_structure": "a calculated one from the Alexandria database"}, "ground_state": {"method": "r²SCAN", "program": "dft", "energy_above_hull_meV_per_atom": 28, "magnetic_order": "none"}, "notes_on_the_results": {"notes": ["The free electrons' plasma energy is 3.44 eV (3.0 across c and 4.2 along c). The plasmon is given for light polarised along c, where the crystal conducts best. With the transitions between bands, the lowest plasmon lies at 13.03 eV, where that polarisation's ε₁ rises through zero and ε₂, with the free electrons' part, is 0.91.", "For light polarised along c, the ε₂ of the transitions between bands is already over 1 at 0.3 eV, the lowest energy that is looked at, so no onset is given. A clear window, in which it stays under 1 just above the plasmon, is looked for only where the plasmon lies under 5 eV.", "At 633 nm, depending on the polarisation, it reflects 61% across c and 71% along c, a contrast of 10 points.", "The absorption of a small sphere of it in water has no strong, clear peak between 0.5 and 5 eV, but rises to 71 μm² per μm³ by 5 eV. The sphere's plasmon needs ε₁ near −3.5 and a small ε₂."]}, "run_times": {"this_property": ["r²SCAN single point with independent-particle optics (19 atoms, 200 k-points, 247 bands, k·p interpolation between the k-points): 4.1 min on 4 vCPUs (AMD EPYC)."]}}